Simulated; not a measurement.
{"formula": "Rb2S3", "space_group": "Cmc2_1", "property": "Bader charges", "method": {"name": "r²SCAN+rVV10, with Bader's analysis of the density", "program": "our DFT code", "known_error": "In our tests on over 100 crystals, our DFT code's and VASP's mean charges of an element differed by 0.01 e in the median, and by about 0.3 e at most, in perchlorates, where our DFT code's match a calculation with all the electrons."}, "notes": ["Sites are numbered by element in the order of the structure's list, and are given only where an element's atoms differ by 0.05 e or more.", "A Bader charge is not an oxidation state: in a salt it's usually smaller, and in an alloy it also counts how the atoms share the space.", "Our own script averages the atoms' charges, and gives any maximum of the density on a bond between two like atoms of a non-metal or metalloid to those atoms.", "The remaining notes are on the crystal's structure and ground state.", "The gap in r²SCAN+rVV10 is typically 20 to 30% too narrow, by our tests."], "caution": "The crystal's structure or ground state is in some doubt; see the notes after the results.", "structure": {"cell": {"a": 7.449, "b": 10.387, "c": 7.616}, "sites": [["Rb", "4a", 0, 0.0733, 0], ["Rb", "4a", 0, 0.3957, 0.2258], ["S", "4a", 0, 0.2949, 0.6869], ["S", "8b", 0.2248, 0.3383, 0.8406]], "relaxed_in": "r²SCAN+rVV10", "starting_structure": "a measured one from the Crystallography Open Database"}, "values": {"mean_charges_e": {"Rb": 0.81, "S": -0.54}, "charges_of_unlike_sites_e": {"S1": -0.2, "S2": -0.71}, "mean_basin_volumes_Å3": {"Rb": 27.8, "S": 30.6}}, "ground_state": {"method": "r²SCAN+rVV10", "program": "our DFT code", "energy_above_hull_meV_per_atom": 0, "magnetic_order": "none"}, "notes_on_the_results": {"notes": ["The remaining notes are on the crystal's structure and ground state.", "Learned potentials relaxed some other structures of this formula and put them higher, and DFT didn't calculate them, so one may still be lower."]}, "run_times": {"this_property": ["Our DFT code, r²SCAN+rVV10 single point with Bader charges (10 atoms, 128 k-points): 15 s on 4 vCPUs (AMD EPYC)."]}}